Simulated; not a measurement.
{"formula": "Na2LiAlAs2", "space_group": "Ibam", "property": "refractive index and optical absorption", "method": {"name": "r²SCAN by independent particles, moved to HSE06's gap, without excitons, local fields, phonons or spin–orbit coupling", "program": "dft", "known_error": "In our tests on 54 crystals with direct gaps over 1.2 eV, it missed the refractive index measured below the gap by 3% on average, while Abbe numbers were about a quarter too high, and absorption near the edge was often only half the measured."}, "notes": ["The onsets share the error of HSE06's gap. In our tests on 150 semiconductors to which it gave 1 to 4 eV, HSE06 missed the measured gap by 0.3 eV on average, and was up to about 1 eV too narrow in ionic ones.", "Coordinates of k are in the reciprocal axes of the conventional cell.", "The remaining notes are on the crystal's structure and ground state.", "The gap in r²SCAN is typically 20 to 30% too narrow, by our tests."], "caution": "Some of these results are doubtful; see the notes after them.", "values": {"refractive_index_at_long_wavelengths": 2.69, "electronic_permittivity": 7.21, "refractive_index_at_589_nm": 3.04, "refractive_index_at_589_nm_by_polarisation": {"along a": 3.0, "along b": 2.96, "along c": 3.14}, "birefringence_at_long_wavelengths": 0.111, "birefringence_at_589_nm": 0.177, "abbe_number": null, "onset_of_direct_absorption_at_1_per_μm_eV": 2.32, "onset_above_band_gap_eV": 0.31, "onset_of_direct_absorption_at_10_per_μm_eV": 2.89, "direct_absorption_at_589_nm_per_μm": 0, "efficiency_of_an_ideal_solar_cell_0.5_μm_thick_by_direct_absorption_percent": 13.1}, "structure": {"cell": {"a": 5.933, "b": 13.799, "c": 6.056}, "sites": [["Na", "8j", 0.2319, 0.1774, 0], ["Li", "4a", 0, 0, 0.25], ["Al", "4b", 0.5, 0, 0.25], ["As", "8j", 0.2284, 0.3948, 0]], "relaxed_in": "r²SCAN", "starting_structure": "a calculated one, made by putting other elements into a structure from the Materials Project or the Crystallography Open Database and relaxing it with the learned potential PET-OMat"}, "ground_state": {"method": "r²SCAN", "program": "dft", "energy_above_hull_meV_per_atom": 9, "magnetic_order": "none"}, "notes_on_the_results": {"notes": ["Every transition is moved up by 0.15 eV, which makes the least direct gap 2.26 eV, as in HSE06. The band gap in HSE06 is 2.01 eV, and without phonons nothing is absorbed between the two.", "The transition across r²SCAN's least direct gap, at a point near k = (0, 0.19, 0), is allowed: its Kane energy 2|p|²/m is 1.29 eV, as a mean over polarisations (0.00 along a, 0.00 along b and 3.9 along c). Another strong transition lies only 0.04 eV higher, and isn't counted.", "Some polarisation reaches 1 per μm at 2.28 eV, and at 2.60 eV all of them do, a spread of 0.32 eV. By axis, it is first reached at 2.32 eV along a, 2.60 eV along b and 2.28 eV along c.", "Up to 9 eV, the mean ε₂, smoothed by 0.1 eV, has a peak of 14 at 4.8 eV.", "The mean index rises by 0.3632 from 656 to 486 nm, for an Abbe number of 5.6, which doesn't count, since the crystal absorbs at or near those wavelengths.", "Sunlight (AM1.5G) offers 14.3 mA/cm² above the band gap of 2.01 eV, of which a film 500 nm thick on a mirror, with no reflection at its front, absorbs 8.4 by direct transitions. With only the radiative loss of a perfect absorber with that gap, a film's efficiency would be 13.1%.", "Spin–orbit coupling, which is left out, narrows the band gap by 0.07 eV, and may move the onsets by as much.", "The remaining notes are on the crystal's structure and ground state.", "The crystal lies 9 meV per atom above another structure of this formula, one built by analogy with a form of Na₂LiGaAs₂, in space group Cmce."]}, "run_times": {"this_property": ["HSE06 single point with band energies (12 atoms, 48 k-points, bands at 6 k-points): 29 s on 16 vCPUs (Intel Xeon).", "r²SCAN single point with independent-particle optics (12 atoms, 64 k-points, 102 bands, k·p interpolation between the k-points): 89 s on 4 vCPUs (Intel Xeon).", "r²SCAN single point with independent-particle optics (12 atoms, 64 k-points, 1 k-point for the optics, 20 empty bands): 17 s on 4 vCPUs (Intel Xeon).", "Together these used 15 vCPU-minutes."]}}